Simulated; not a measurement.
{"formula": "Ag3TeS", "space_group": "P-1", "property": "electric field gradients and quadrupole couplings", "method": {"name": "r²SCAN", "program": "dft", "known_error": "In our tests on 74 crystals, 83 quadrupole couplings of various elements lay typically 10% from the measured ones, and within 25% four times in five, though small ones can be far off."}, "notes": ["The gradients are for atoms at rest. Vzz is the tensor's principal value of largest size. A coupling is the size of eQVzz/h, for the isotope's tabulated quadrupole moment Q (Stone, IAEA, INDC(NDS)-0833, 2021). A site's number counts its element's sites in the structure's order.", "Spin–orbit coupling is left out, which can move the gradients at and beside Te. In our tests it moved some heavy elements' by next to nothing, and Bi's in Bi₂Se₃ by over half."], "caution": "Some of these results are doubtful; see the notes after them.", "values": {"sites": {"Ag1": {"Vzz_1e21_V_per_m2": -10.3, "asymmetry": 0.89}, "Ag2": {"Vzz_1e21_V_per_m2": -8.06, "asymmetry": 0.35}, "Ag3": {"Vzz_1e21_V_per_m2": -12.8, "asymmetry": 0.33}, "Te": {"Vzz_1e21_V_per_m2": -19.3, "asymmetry": 0.61}, "S": {"Vzz_1e21_V_per_m2": 4.83, "asymmetry": 0.74, "Vzz_axis": "at 60° to its shortest bond (to Ag)", "isotope": "33S", "quadrupole_coupling_size_MHz": 8.1, "highest_NQR_line_MHz": 4.4}}}, "structure": {"cell": {"a": 5.911, "b": 6.829, "c": 7.213, "alpha": 61.17, "beta": 68.93, "gamma": 67.27}, "sites": [["Ag", "2i", 0.0718, 0.2389, 0.1248], ["Ag", "2i", 0.1205, 0.1809, 0.6025], ["Ag", "2i", 0.3848, 0.8637, 0.9666], ["Te", "2i", 0.36, 0.8584, 0.4176], ["S", "2i", 0.1334, 0.5812, 0.184]], "relaxed_in": "r²SCAN", "starting_structure": "a calculated one from the Alexandria database"}, "ground_state": {"method": "r²SCAN", "program": "dft", "energy_above_hull_meV_per_atom": 59, "magnetic_order": "none"}, "notes_on_the_results": {"notes": ["By Löwdin's projections, S's p orbital along the axis of Vzz holds 1.58 electrons, and the two across it 1.68 each on average. These counts move charge from anions to cations, so they compare only between sites with like neighbours, and to about 0.03 electron. In our tests an imbalance of under 0.2 electron followed the gradient poorly.", "At Ag1, Ag2, Ag3 and Te, a coarser mesh of k-points may change the gradient by up to a quarter, or by 0.04 × 10²¹ V/m² where it is small.", "Where the asymmetry is near 1, Vzz's sign and axis say little."]}, "run_times": {"this_property": ["r²SCAN single point with electric field gradients, 2 runs (10 atoms): 41 s (891 k-points) and 60 s (1,848 k-points) on 16 vCPUs (AMD EPYC).", "r²SCAN single point (10 atoms, 441 k-points): 33 s on 16 vCPUs (AMD EPYC).", "Together these used 36 vCPU-minutes."]}}